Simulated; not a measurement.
{"formula": "BaBiSbO6", "space_group": "P-31c", "property": "point defect", "of": {"defect": "K on Ba's site"}, "method": {"name": "HSE06 supercell at one k-point, with the atoms held where r²SCAN left them after a search in PBEsol, and corrected for its size", "program": "VASP 6.6.1, with our DFT code for the band gap and the permittivities, and pydefect 0.10.1 for the correction", "known_error": "Only two deep acceptors' levels were checked, which were 0.06 and 0.13 eV deeper than measured; it binds localised holes less deeply than our study in r²SCAN, by up to 2 eV in the widest gaps."}, "notes": ["Charges from +3 to −1 were calculated, in a supercell of 54 atoms whose images lie 9.5 Å apart. There, at one mean-value k-point, away from Γ, VASP relaxed 15 defect structures with PBEsol, and then, with r²SCAN, the best at each charge that the defect held. A relaxation stops, often at its first step in the second functional, once it is predicted to gain under 4 meV more in the first or 8 meV in the second, and that gain is counted. One that runs out of steps may have up to 50 meV left. The size correction (after Kumagai and Oba) uses a static permittivity of 8.1 to 11.6 by axis.", "This K has no valence electron left to give once the defect's charge is −1, so at +1 the further holes are on the host's atoms. Only the nearest neighbours are listed, so longer bonds may be left out.", "In such a compound of Bi, HSE06's gap may be too wide as well as too narrow, and the levels' depths err with it.", "The remaining notes are on the crystal's structure and ground state.", "The gap in r²SCAN is typically 20 to 30% too narrow, by our tests."], "caution": "Some of these results are doubtful; see the notes after them.", "structure": {"cell": {"a": 5.469, "c": 11.574}, "sites": [["Ba", "2b", 0, 0, 0], ["Bi", "2c", "1/3", "2/3", 0.25], ["Sb", "2d", "2/3", "1/3", 0.25], ["O", "12i", 0.0149, 0.39, 0.6507]], "relaxed_in": "r²SCAN", "starting_structure": "a calculated one from the Alexandria database"}, "values": {"host_band_gap_eV": 3.36, "stable_charges": [1, -1], "transition_levels": [{"charges": "+1/-1", "above_valence_band_eV": 0.84, "below_conduction_band_eV": 2.52}]}, "ground_state": {"method": "r²SCAN", "program": "our DFT code", "energy_above_hull_meV_per_atom": 3, "magnetic_order": "none"}, "notes_on_the_results": {"notes": ["VASP then ran HSE06 on three of the defect's structures and on the perfect cell, with the atoms held. Those are the states that were stable in r²SCAN or might become so, and the hybrid hasn't tested any other charge. The valence-band top is the perfect cell's highest level, moved by r²SCAN's step from its k-point to the true top, and the gap of 3.4 eV is HSE06's by our DFT code. These values leave out spin–orbit coupling, which widens the ground state's gap by 0.03 eV.", "As the Fermi level rises through the gap, the defect's charge goes from +1 to −1. (+1/−1) lies 0.84 eV above the valence-band top and 2.52 eV below the conduction-band bottom. It takes more than one electron at once (negative U), and there the charge 0 lies 0.15 eV higher.", "Counting from the valence-band top, the study from r²SCAN's energies, in the same gap, has (+1/0) unsettled at 0.50 eV; (0/−1) at 1.07 eV. That study's energy at a charge of 0 isn't plain r²SCAN's, whose self-interaction tends to spread a carrier. The trapped hole's energy is taken from its orbital, as calculated in the same structure without that carrier.", "At a charge of −1, it has 6 O at 2.75 Å, where Ba had 6 O at 2.72 Å. At a charge of +1, it has 6 O at 2.63 to 2.80 Å, where Ba had 6 O at 2.72 Å, and one O atom has moved 1.2 Å off its site, and two O have formed a bond of 1.51 Å.", "At a charge of 0, HSE06 leaves a force of 1.0 eV/Å, net of any in the perfect cell, on an atom of a localised state that misses being stable by 0.15 eV, so that state might gain up to some tenths of an eV by relaxing. With self-interaction taken out, the study in r²SCAN traps a hole 1.07 eV from the valence-band top, at a charge of 0. Methods can differ by half an eV or more on such a carrier, even on one structure."]}, "run_times": {"this_property": ["Our DFT code, r²SCAN single point (18 atoms, 48 k-points): 9 s on 4 vCPUs (AMD EPYC).", "Our DFT code, HSE06 single point with band energies (18 atoms, 48 k-points, bands at 1 k-point): 61 s on 16 vCPUs (AMD EPYC).", "Our DFT code, r²SCAN single point with band energies (18 atoms, 75 k-points, bands at 4 k-points): 12 s on 4 vCPUs (AMD EPYC).", "Our DFT code, r²SCAN DFPT Γ-point phonons, permittivity and Born charges with their ground state (18 atoms, 75 k-points, further k-points of its own for the field's response): 55 s on 16 vCPUs (AMD EPYC).", "pydefect, finite-size charge corrections, 21 runs: 2 to 3 s each on 4 vCPUs, summing to 47 s.", "Its runs, timed or not, include those on the perfect crystal, and the semilocal search for the defect's structures."]}}